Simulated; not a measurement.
{"formula": "CeWO4Cl", "space_group": "Pc", "property": "a calculation that gave no result", "of": "relaxed structure and ground state", "method": {"name": "optB86b-vdW", "program": "VASP 6.6.1", "in_general": "The crystal is relaxed with density functional theory in VASP, a plane-wave PAW code, using optB86b-vdW, a nonlocal van der Waals functional, with spin. DFT starts from a learned potential's guess (PET-MAD or PET-OMat) where that lies near the starting structure, and from the starting structure too where the guess goes far. A few collinear magnetic orders are tried wherever a moment survives, and the relaxation keeps the starting symmetry unless such an order lowers it. All this is at 0 K, for perfectly ordered crystals, without zero-point energy, spin–orbit coupling or a Hubbard U. VASP gives the energies, forces and stresses, and our own optimiser moves the atoms and the cell, with the stress corrected for the finite cutoff."}, "notes": ["Its times may leave out other runs that it had begun."], "structure": {"relaxed_in": null, "starting_structure": "a measured one from the Crystallography Open Database", "before_relaxation": {"space_group": "Pc", "cell": {"a": 19.606, "b": 5.895, "c": 7.801, "beta": 101.47}, "sites": [["Ce", "2a", 0, 0.0523, 0], ["Ce", "2a", 0.2076, 0.447, 0.8499], ["Ce", "2a", 0.5, 0.0542, 0.7458], ["Ce", "2a", 0.7077, 0.4475, 0.1028], ["W", "2a", 0.2817, 0.0029, 0.1087], ["W", "2a", 0.4254, 0.4984, 0.9294], ["W", "2a", 0.7819, 0.0014, 0.9141], ["W", "2a", 0.9262, 0.497, 0.7389], ["O", "2a", 0.2398, 0.276, 0.586], ["O", "2a", 0.2408, 0.2702, 0.1498], ["O", "2a", 0.2746, 0.0764, 0.8788], ["O", "2a", 0.335, 0.494, 0.9282], ["O", "2a", 0.3714, 0.008, 0.673], ["O", "2a", 0.4269, 0.4361, 0.705], ["O", "2a", 0.47, 0.243, 0.0193], ["O", "2a", 0.4741, 0.2338, 0.4542], ["O", "2a", 0.7403, 0.2711, 0.8424], ["O", "2a", 0.7413, 0.2776, 0.3952], ["O", "2a", 0.7705, 0.0649, 0.1379], ["O", "2a", 0.834, 0.487, 0.669], ["O", "2a", 0.8715, 0.028, 0.4291], ["O", "2a", 0.9343, 0.4565, 0.9679], ["O", "2a", 0.9731, 0.239, 0.2623], ["O", "2a", 0.9741, 0.2463, 0.7056], ["Cl", "2a", 0.0917, 0.4903, 0.0445], ["Cl", "2a", 0.1145, 0.0108, 0.8077], ["Cl", "2a", 0.5919, 0.4882, 0.7957], ["Cl", "2a", 0.615, 0.0153, 0.0579]]}}, "notes_on_the_results": {"notes": ["It was stopped before it finished."]}, "run_times": {"this_calculation": ["The learned potential PET-MAD, first guess at the structure, which DFT may not use (56 atoms): 25 s on 4 vCPUs (AMD EPYC).", "VASP, optB86b-vdW single point, 2 runs (56 atoms, 9 k-points, spin-polarised, light settings): 1.7 to 2.6 h each on 32 vCPUs (AMD EPYC).", "The learned potential PET-OMat, finite-difference Hessian to precondition DFT's relaxation, 2 runs (56 atoms): 30 to 37 s each on 4 vCPUs (AMD EPYC).", "VASP, optB86b-vdW relaxation, unfinished, 2 runs (56 atoms, spin-polarised): 5.0 h (32 k-points) and 10 h (9 k-points) on 32 vCPUs (AMD EPYC).", "Together these used 619 vCPU-hours."]}}